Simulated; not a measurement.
{"formula": "YZnF5", "space_group": "C2/c", "property": "infrared spectrum", "method": {"name": "r²SCAN, from the harmonic vibrations at Γ and the Born charges", "program": "dft", "known_error": "In our tests of r²SCAN on 200 measured infrared and Raman lines of 41 crystals, half of the frequencies were within 1.6% and nine in ten within 7%, soft ones worst, but no intensity was compared with a measurement."}, "notes": ["By symmetry, the optical modes are 8Ag + 10Bg, seen in Raman spectra alone; and 10Au + 11Bu, seen in infrared spectra alone.", "Only a few kinds of bond are examined in naming a mode's motion, so it may also stretch others.", "The lines are at their harmonic, transverse frequencies. Stability away from Γ wasn't calculated. Intensities are areas, averaged over directions and for a mole of the formula as it's written. A relative one has the largest as 100, and is null where symmetry forbids the line. Brackets give the direction of the field that is absorbed. Only the main shares of the kinetic energy are given.", "The remaining notes are on the crystal's structure and ground state.", "The gap of a halide in r²SCAN is typically 25 to 35% too narrow, by our tests."], "structure": {"cell": {"a": 8.953, "b": 6.641, "c": 7.505, "beta": 114.47}, "sites": [["Y", "4e", 0, 0.4451, 0.25], ["Zn", "4a", 0, 0, 0], ["F", "4e", 0, 0.1073, 0.25], ["F", "8f", 0.0108, 0.3134, 0.9648], ["F", "8f", 0.2391, 0.0275, 0.6247]], "relaxed_in": "r²SCAN", "starting_structure": "a calculated one from the Alexandria database"}, "values": {"infrared_active_lines": 21, "strongest_line_cm-1": 490, "its_intensity_km_per_mol": 566, "total_intensity_km_per_mol": 1972, "highest_polar_longitudinal_frequency_cm-1": 621, "lines": [{"frequency_cm-1": 46, "symmetry": "Bg", "relative_intensity": null, "raman_active": true, "kinetic_energy": "F 100%"}, {"frequency_cm-1": 56, "symmetry": "Bg", "relative_intensity": null, "raman_active": true, "kinetic_energy": "F 99%"}, {"frequency_cm-1": 82, "symmetry": "Ag", "relative_intensity": null, "raman_active": true, "kinetic_energy": "F 100%"}, {"frequency_cm-1": 98, "symmetry": "Bu (⊥ b)", "relative_intensity": 4, "raman_active": false, "kinetic_energy": "F 55%, Zn 24%, Y 21%"}, {"frequency_cm-1": 103, "symmetry": "Au (∥ b)", "relative_intensity": 5, "raman_active": false, "kinetic_energy": "F 93%"}, {"frequency_cm-1": 110, "symmetry": "Bu (⊥ b)", "relative_intensity": 7, "raman_active": false, "kinetic_energy": "F 78%, Y 17%"}, {"frequency_cm-1": 129, "symmetry": "Au (∥ b)", "relative_intensity": 21, "raman_active": false, "kinetic_energy": "F 81%, Zn 15%"}, {"frequency_cm-1": 135, "symmetry": "Bu (⊥ b)", "relative_intensity": 11, "raman_active": false, "kinetic_energy": "Zn 50%, F 49%"}, {"frequency_cm-1": 141, "symmetry": "Ag", "relative_intensity": null, "raman_active": true, "kinetic_energy": "F 82%, Y 18%"}, {"frequency_cm-1": 160, "symmetry": "Ag", "relative_intensity": null, "raman_active": true, "kinetic_energy": "Y 61%, F 39%"}, {"frequency_cm-1": 169, "symmetry": "Bu (⊥ b)", "relative_intensity": 2, "raman_active": false, "kinetic_energy": "F 74%, Zn 20%"}, {"frequency_cm-1": 174, "symmetry": "Bg", "relative_intensity": null, "raman_active": true, "kinetic_energy": "Y 73%, F 27%"}, {"frequency_cm-1": 176, "symmetry": "Au (∥ b)", "relative_intensity": 2, "raman_active": false, "kinetic_energy": "Zn 61%, F 32%"}, {"frequency_cm-1": 189, "symmetry": "Bu (⊥ b)", "relative_intensity": 4, "raman_active": false, "kinetic_energy": "Zn 59%, F 36%"}, {"frequency_cm-1": 191, "symmetry": "Au (∥ b)", "relative_intensity": 0, "raman_active": false, "kinetic_energy": "Zn 54%, F 42%"}, {"frequency_cm-1": 193, "symmetry": "Ag", "relative_intensity": null, "raman_active": true, "kinetic_energy": "F 90%"}, {"frequency_cm-1": 202, "symmetry": "Bg", "relative_intensity": null, "raman_active": true, "kinetic_energy": "F 72%, Y 28%"}, {"frequency_cm-1": 206, "symmetry": "Bu (⊥ b)", "relative_intensity": 26, "raman_active": false, "kinetic_energy": "F 76%, Zn 17%"}, {"frequency_cm-1": 224, "symmetry": "Au (∥ b)", "relative_intensity": 2, "raman_active": false, "kinetic_energy": "F 54%, Zn 46%"}, {"frequency_cm-1": 238, "symmetry": "Bg", "relative_intensity": null, "raman_active": true, "kinetic_energy": "F 93%"}, {"frequency_cm-1": 239, "symmetry": "Bu (⊥ b)", "relative_intensity": 30, "raman_active": false, "kinetic_energy": "F 84%"}, {"frequency_cm-1": 251, "symmetry": "Bg", "relative_intensity": null, "raman_active": true, "kinetic_energy": "Y 72%, F 28%"}, {"frequency_cm-1": 269, "symmetry": "Bg", "relative_intensity": null, "raman_active": true, "kinetic_energy": "F 98%"}, {"frequency_cm-1": 274, "symmetry": "Ag", "relative_intensity": null, "raman_active": true, "kinetic_energy": "F 98%"}, {"frequency_cm-1": 275, "symmetry": "Bu (⊥ b)", "relative_intensity": 0, "raman_active": false, "kinetic_energy": "Zn 51%, Y 44%"}, {"frequency_cm-1": 276, "symmetry": "Au (∥ b)", "relative_intensity": 0, "raman_active": false, "kinetic_energy": "Zn 41%, F 35%, Y 23%"}, {"frequency_cm-1": 286, "symmetry": "Au (∥ b)", "relative_intensity": 13, "raman_active": false, "kinetic_energy": "F 59%, Zn 41%"}, {"frequency_cm-1": 336, "symmetry": "Au (∥ b)", "relative_intensity": 57, "raman_active": false, "kinetic_energy": "F 78%, Y 21%"}, {"frequency_cm-1": 338, "symmetry": "Bu (⊥ b)", "relative_intensity": 49, "raman_active": false, "kinetic_energy": "F 90%", "motion": "stretches Zn–F"}, {"frequency_cm-1": 345, "symmetry": "Ag", "relative_intensity": null, "raman_active": true, "kinetic_energy": "F 92%"}, {"frequency_cm-1": 350, "symmetry": "Bg", "relative_intensity": null, "raman_active": true, "kinetic_energy": "F 99%", "motion": "stretches Zn–F"}, {"frequency_cm-1": 390, "symmetry": "Ag", "relative_intensity": null, "raman_active": true, "kinetic_energy": "F 98%", "motion": "stretches Zn–F"}, {"frequency_cm-1": 401, "symmetry": "Bg", "relative_intensity": null, "raman_active": true, "kinetic_energy": "F 90%", "motion": "stretches Zn–F"}, {"frequency_cm-1": 416, "symmetry": "Au (∥ b)", "relative_intensity": 3, "raman_active": false, "kinetic_energy": "F 95%"}, {"frequency_cm-1": 469, "symmetry": "Bu (⊥ b)", "relative_intensity": 9, "raman_active": false, "kinetic_energy": "F 91%", "motion": "stretches Zn–F"}, {"frequency_cm-1": 490, "symmetry": "Bu (⊥ b)", "relative_intensity": 100, "raman_active": false, "kinetic_energy": "F 87%", "motion": "stretches Zn–F"}, {"frequency_cm-1": 542, "symmetry": "Au (∥ b)", "relative_intensity": 2, "raman_active": false, "kinetic_energy": "F 93%", "motion": "stretches Zn–F"}, {"frequency_cm-1": 544, "symmetry": "Ag", "relative_intensity": null, "raman_active": true, "kinetic_energy": "F 100%", "motion": "stretches Zn–F"}, {"frequency_cm-1": 555, "symmetry": "Bg", "relative_intensity": null, "raman_active": true, "kinetic_energy": "F 94%", "motion": "stretches Zn–F"}]}, "ground_state": {"method": "r²SCAN", "program": "dft", "energy_above_hull_meV_per_atom": 65, "magnetic_order": "none"}, "notes_on_the_results": {"notes": ["The Born charges, as means over directions and each element's atoms, are 3.60 for Y, 2.34 for Zn and −1.19 for F. A line's dipole needn't follow from the mean Born charges, since their principal values run from −2.11 to −0.66 for F."]}, "run_times": {"this_property": ["r²SCAN DFPT Γ-point phonons, permittivity and Born charges with their ground state (14 atoms, 48 k-points, further k-points of its own for the field's response): 30 s on 16 vCPUs (Intel Xeon)."]}}